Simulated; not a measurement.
{"title": "Selective deposition: Hf(NMe₂)₄ [tetrakis(dimethylamido)hafnium] on a layer of the inhibitor HCOOH [formic acid] on amorphous Si₃N₄ with 4.3 NH₂ and 4.3 NH per nm²", "layer": {"each_molecule_binds_by": "HCOOH + NH₂* → CHO₂* + NH₃", "molecules_in_the_full_cell": 5, "molecules_per_nm2": 4.3, "note": "The layer is taken as given here, whether or not it would form and last at a process's temperature."}, "notation": "A star marks what is bound to the surface, and an inhibitor's group is written as its formula in square brackets.", "series": [{"series": "Selective deposition: Hf(NMe₂)₄ [tetrakis(dimethylamido)hafnium] on a layer of HCOOH [formic acid] on each surface", "what_changes": "the surface"}, {"series": "Selective deposition: each precursor on a layer of HCOOH [formic acid] on amorphous Si₃N₄ with 4.3 NH₂ and 4.3 NH per nm²", "what_changes": "the precursor"}, {"series": "Selective deposition: Hf(NMe₂)₄ [tetrakis(dimethylamido)hafnium] on a layer of each inhibitor on amorphous Si₃N₄ with 4.3 NH₂ and 4.3 NH per nm²", "what_changes": "the inhibitor"}], "method": {"slab": "The slab was cut from a glass that learned NEP potentials quenched from the melt, and that r²SCAN+rVV10 relaxed to zero stress. Its lower part is held, and the cut bonds there are capped with H. The learned PET-MAD-S 1.6 annealed both the glass and the slab's top, and r²SCAN+rVV10 then chose among several forms. Learned potentials proposed the layer's packing. For this record DFT relaxed all but the 39 held atoms of the slab's 110 (Si₃₁C₅H₂₃N₄₁O₁₀), in a periodic cell of 10.73 by 10.87 Å at 87° (1.16 nm²) that is 27.5 Å high. Those atoms and that height are the full layer's.", "dft": "Plane-wave PAW DFT, with a cutoff of 540 eV (around which the plane waves fade out), the Γ point alone, Gaussian smearing of 0.01 eV and a dipole correction. Each gas is one molecule in a box, at the same cutoff. Structures were converged on r²SCAN+rVV10's own forces, to 0.05 eV/Å, or at worst 0.1, unless a doubt says otherwise, by our optimiser, in which a learned potential only chooses the next point. Each energy is then a single point with a search for lower electronic states, magnetic ones included. The values in HSE06-D3(BJ), optB88-vdW, rev-vdW-DF2 and ωB97M-V are such single points on r²SCAN+rVV10's structures, and not those methods' own minima or saddles.", "search": "The structures were proposed by the potential PET-MAD (PET-MAD-S 1.6, learned from r²SCAN without spin), with D3(BJ) added. For binding, the whole precursor was dropped on the layer from up to 32 starts, and the lowest were briefly annealed with the layer. A reaction's own start counts as bound too, unless the potential's way in to it has a hump that would hinder it. A lower start behind such a hump is noted, or listed as a reaction if it binds by over 1.8 eV. Each search's energies count from the lowest, in DFT, of a few forms of the layer alone, among them any lower one that it had itself made. These reactions were searched, unless a note says otherwise: the sort that is fastest on the clean face and up to two others, at the roomiest places that the layer leaves, and the likeliest of a few sorts of attack on the inhibitor. For each, the precursor was lowered into the layer from up to 32 starts, held with its bonds half made, and annealed. The lowest structures were climbed to saddles, or scanned along those bonds. Where the top was low, the precursor was also drawn back out by stages, to look for a higher point on its way in. DFT then converged the best path's top and its products, but didn't follow the path between them. A saddle has a negative curvature in DFT along the reacting bonds, and may have soft unstable motions besides. Where none was reached, the top is a structure that springs held, without the springs' energy, which can lie above or below the true saddle. Where the way in has a top too, the values are for the one whose free energy at 500 K is estimated to be higher, and each rate takes whichever is higher by its own method and temperature. A second learned potential also annealed some of the best structures, and its structure is used where DFT found that clearly lower. A lower pose or path, or another reaction altogether, may exist.", "states": "All of these are r²SCAN+rVV10's, unless a key names another method. An atom's number is its place in the cell, and a bonded neighbour is any atom within about 1.3 times the sum of the covalent radii, which at a saddle can be a mere contact. Energies count from the surface before the step, with any arriving gas far away. A slab's gap and edges are those of the whole thin slab at its k-points, surface states and underside included, so they aren't the material's own. The dipole is the whole cell's, and is positive where its positive end is on top. The room above a site is the mean distance to the inhibitors' nearest heavy atom from points 1.5, 3 and 4.5 Å above it, each counted up to 6 Å. Positions are those of the precursor and the atoms that hold it, with the vacuum along +z.", "rates": "Rates are by transition-state theory, from each named method's energies on r²SCAN+rVV10's structures, with a value for each temperature. The spread is the range of the methods' logarithms. rev-vdW-DF2 and optB88-vdW are close kin, so their agreement shows little. Gases are ideal, with their translation, rigid rotation, symmetry number and spin. Calculated vibrations are r²SCAN+rVV10's harmonic ones, of the whole molecule and of the surface's light atoms that it engages. A small imaginary one counts as real, and any under 50 cm⁻¹ is raised to that. Estimated vibrations come from a rule of ours, which turns a gas's rigid motions into soft vibrations and is fitted to calculated ones, so their prefactors are only typical ones. On 919 calculated states, most of them outside that fit, it misses the free energy's thermal part by 12% on average (about 13-fold in a rate at 280 °C), and by far more with bulky ligands, so it's shifted to match a like calculated state where there is one. For a bulky precursor that is bonded or reacting on an insulator's layer, that shift instead comes from fits of ours to how tightly its structure is held, made on about 4,000 calculated states. With each face left out in turn, they miss those states' thermal part by 5% on average (about threefold in a rate at 250 °C). They're less sure in the most crowded states, and at a top that is no saddle. Every site is taken to cover 0.2 nm², to match the calculated one, to ignore its neighbours and to trap each molecule that strikes it while it's empty. Desorption follows from that by detailed balance. “At once” marks a constant over kT/h, about 10¹³ s⁻¹, where this theory fails and no spread is given. A reaction's rate is how fast an unreacted site is converted for good, if that were its only reaction. A product can fall back until its by-product leaves, or until a further step uses it up, which is assumed to take a second. Only the time that a site spends unreacted is counted, so a rate can exceed that step's. The rate includes the wait for a molecule, so it can't exceed the collisions, and methods that all reach that limit may still differ on the barrier. Tunnelling, other conformers and a weakly bound molecule's free gliding are left out, so the spread isn't the whole error. These are single steps on an ideal face, and not rates of growth."}, "known_errors": ["This method's transition states missed our check against measurements: r²SCAN+rVV10 put 18 of 19, mostly of small molecules on silicon and metals, lower against the gas than experiments do, and was off by 0.38 eV on average (76% of their mean size, or 3.7 decades in a rate at 250 °C), and rev-vdW-DF2 by 0.30 eV (59%). A second check judged r²SCAN+rVV10's mean errors by pass marks that we fixed beforehand. Its measurements are mostly of small molecules, and its desorptions mostly of weakly bound ones, near 200 K. The 55 free-energy barriers to desorption from metals were 22% off, mostly too high, which passes, but is no better than guessing one value for all (rev-vdW-DF2 was 30% off, mostly too low, and misses). Without Au and Ag r²SCAN+rVV10's error is 32%, which would miss. The 31 on bare oxides and graphite were 18% off, which passes (rev-vdW-DF2 was 29% off, and misses). The 20 prefactors of desorption were 1.5 decades off, mostly too high, which only just passes, but is no better than guessing one value for all. The 16 free-energy barriers to a first reaction on metals were 26% off, mostly too low, which misses (rev-vdW-DF2 was 26% off, mostly too low, and misses). The 14 free-energy barriers to a layer's decomposition on metals were 51% off, mostly too high, which misses, and is no better than guessing one value for all (rev-vdW-DF2 was 50% off, and misses). The worst was four times too high, in a perfect layer that left its fragments no free site, and 3 more layers gave no value. The 10 chances that a precursor reacts at a collision were 4.2 decades off, too high in 8, which misses, and is no better than guessing one value for all (rev-vdW-DF2 was 4.0 decades off, too high in 8, and misses). About half of those references are our estimates from the dose that saturates a face, whereas the calculation is for its best site. The 12 chances that H₂ or CH₄ reacts at a collision with a metal were 1.6 decades off, too high in 12, which passes (rev-vdW-DF2 was 1.0 decades off, too high in 10, and passes). The 43 full layers' densities were 27% off, which misses. On metals the outcome was right for 42 of 43 molecules that react on heating, and 18 of 27 that leave whole, which misses. Another 5 of its slowest cases hadn't ended. No rate was checked for a precursor of Mo, Ru or Hf, on a native oxide, or for any precursor on a layer.", "The layer is one packing in a small periodic cell, on an ideal slab, and a missing molecule repeats in every cell. A real layer has a range of gaps, and boundaries and dirt, and can spread aside to make room. A co-reactant can also change it, as by hydrolysing a silane's remaining ligands. So these numbers don't say whether a real film grows. No barrier in a layer has been checked against a measurement.", "Forty cases on layers were searched again, from another seed and with twice the effort. In r²SCAN+rVV10, 76 bound states moved by 0.06 eV on average (5% of the binding), and three were lower by 0.2 to 0.9 eV. 126 reactions' tops moved by 0.15 eV (13% of their mean distance from the gas's level): 12 were lower by 0.2 to 1.3 eV, and 14 higher by 0.2 to 1.0. So the fastest rate at 250 °C moved over a hundredfold on 17 of 75 faces. Both searches share their potentials and their rules for sites, and can miss the same path.", "Outside the rates, energies are electronic ones, extrapolated to no smearing, with no zero-point, thermal or entropy terms and no spin–orbit coupling. They hold for this slab and coverage, and the slab's size wasn't varied for this case.", "These are calculated steps on ideal slabs, and no forecast of whether or where a film grows, even where the methods agree. A rule that we built on such steps called 22 of 50 published cases of selective deposition rightly (44%), where always saying “no selectivity” gets 25.", "The Si₃N₄ slab isn't in its lowest form. The values here count from the slab as it was prepared, unless they say otherwise."], "doubts": ["This is one patch of 1.2 nm² of one glass, whose sites differ from each other and from other patches'. Its top has tetrahedra that share an edge, which may be unusually reactive."], "on_the_full_layer": {"the_layer_alone": {"room_above_the_roomiest_site_Å": 3.7, "gap_eV": {"r²SCAN+rVV10": 3.99, "HSE06-D3(BJ)": 4.94}, "band_edges_from_the_vacuum_eV": {"r²SCAN+rVV10": {"highest_filled": -6.11, "lowest_empty": -2.12}, "HSE06-D3(BJ)": {"highest_filled": -6.74, "lowest_empty": -1.8}}, "dipole_e_Å": -0.54}, "binding": {"value": {"quantity": "adsorption energy of the whole precursor, which is negative where it binds", "eV": {"r²SCAN+rVV10": -1.03, "HSE06-D3(BJ)": -1.01, "optB88-vdW": -1.23, "rev-vdW-DF2": -0.87, "ωB97M-V": -1.11}, "agreement": "The slab's 5 methods with dispersion agree on the sign, and span 0.36 eV, or 35% of r²SCAN+rVV10's value."}, "held_by": "bonding of its Hf to an inhibitor's O", "shortest_distances_Å": {"its Hf to an inhibitor's O": 2.42}, "height_of_its_Hf_above_the_undisturbed_layer's_highest_heavy_atom_Å": 1.8, "bader_charge_of_the_bound_molecule_e": 0.02}, "reactions": [{"sort": "exchange of its NMe₂ with the face's N–H"}, {"sort": "an attack at the O that anchors the inhibitor, with a ligand going to the face's Si", "outcome": "DFT converged a saddle. On the way in between the inhibitors, the potential found no hump that lay above both its own top of the reaction and a level 1.1 eV under the gas.", "doubts": ["Some of these results are doubtful; see the notes after them."], "values": [{"quantity": "energy of the saddle, from the layer and the gas apart", "eV": {"r²SCAN+rVV10": -0.32, "HSE06-D3(BJ)": -0.18, "optB88-vdW": -0.44, "rev-vdW-DF2": -0.06, "ωB97M-V": -0.38}, "agreement": "The slab's 5 methods with dispersion agree on the sign, and span 0.38 eV, or 119% of r²SCAN+rVV10's value."}, {"quantity": "barrier, from the bound precursor to the saddle", "eV": {"r²SCAN+rVV10": 0.71, "HSE06-D3(BJ)": 0.84, "optB88-vdW": 0.79, "rev-vdW-DF2": 0.8, "ωB97M-V": 0.73}, "agreement": "The slab's 5 methods with dispersion span 0.13 eV, or 18% of r²SCAN+rVV10's value."}, {"quantity": "reaction energy with all the products on the surface, from the layer and the gas apart", "eV": {"r²SCAN+rVV10": -2.14, "HSE06-D3(BJ)": -2.01, "optB88-vdW": -2.15, "rev-vdW-DF2": -1.82, "ωB97M-V": -2.24}, "agreement": "The slab's 5 methods with dispersion agree on the sign, and span 0.42 eV, or 20% of r²SCAN+rVV10's value."}, {"quantity": "reaction energy with its last product in the gas, from the layer and the gas apart", "eV": {"r²SCAN+rVV10": -0.71, "HSE06-D3(BJ)": -0.64, "optB88-vdW": -0.63, "rev-vdW-DF2": -0.61, "ωB97M-V": -0.76}, "agreement": "The slab's 5 methods with dispersion agree on the sign, and span 0.15 eV, or 21% of r²SCAN+rVV10's value."}], "states": [{"state": "the reaction's top", "energy_eV": -0.32, "lengths_Å": {"Hf111–O109": 2.23, "N113–Si62": 1.7, "Hf111–N113": 3.73, "O109–Si62": 2.26}, "height_of_its_Hf_above_the_undisturbed_layer's_highest_heavy_atom_Å": 1.1, "bonded_neighbours_Å": {"Si62": "N113 1.70, N68 1.70, N56 1.72, O109 2.26", "O109": "C108 1.35, Hf111 2.23, Si62 2.26", "Hf111": "N122 1.99, N131 2.03, N140 2.07, O103 2.20, O109 2.23, C108 2.87", "N113": "C112 1.45, C114 1.46, Si62 1.70"}, "bader_charges_e": {"Si62": 3.11, "O109": -1.33, "Hf111": 2.48, "N113": -1.6}, "gap_eV": {"r²SCAN+rVV10": 3.07, "HSE06-D3(BJ)": 4.09}, "dipole_e_Å": -0.11}, {"state": "the products on the surface", "energy_eV": -2.14, "lengths_Å": {"Hf111–O109": 2.15, "N113–Si62": 1.71, "Hf111–N113": 4.77, "O109–Si62": 4.54}, "height_of_its_Hf_above_the_undisturbed_layer's_highest_heavy_atom_Å": 1.9, "bonded_neighbours_Å": {"Si62": "N68 1.70, N113 1.71, N56 1.84, N48 1.87", "O109": "C108 1.27, Hf111 2.15", "Hf111": "N140 2.04, N122 2.05, N131 2.05, O109 2.15, O103 2.31, O99 2.40", "N113": "C112 1.45, C114 1.46, Si62 1.71"}, "bader_charges_e": {"Si62": 3.16, "O109": -1.31, "Hf111": 2.57, "N113": -1.55}, "gap_eV": {"r²SCAN+rVV10": 2.06, "HSE06-D3(BJ)": 3.1}, "dipole_e_Å": -0.59}, {"state": "the surface without what leaves", "energy_eV": -0.71, "lengths_Å": {"N113–Si62": 1.7}, "bonded_neighbours_Å": {"Si62": "N113 1.70, N68 1.71, N56 1.84, N48 1.86", "N113": "C112 1.45, C114 1.46, Si62 1.70"}, "bader_charges_e": {"Si62": 3.17, "N113": -1.56}, "gap_eV": {"r²SCAN+rVV10": 3.81, "HSE06-D3(BJ)": 4.82}, "dipole_e_Å": -0.42}], "notes_on_the_results": {"doubts": ["Its saddle wasn't followed down to the reactants and the products.", "The surface without what leaves was built afresh from the undisturbed layer, which gave a lower form than the search's own. No path to that form was searched.", "Bonds that the equation doesn't show have changed in the reaction's top (N48–Si62 parted), and its energy includes that."]}}], "not_searched": ["The clean face's reaction Hf(NMe₂)₄ → HfC₈H₂₄N₄*, with new covalent bonds, with further changes of bonds wasn't searched here."], "rates": {"celsius": [150, 250, 350], "gas_pressure_Pa": 10, "log10_collisions_with_a_site_per_second": [4.1, 4.1, 4.0], "the_whole_molecule": {"vibrations": "estimated", "entropy_of_adsorption_J_per_mol_K_at_250_C_and_1_bar": -236, "desorption": {"log10_prefactor_per_second_at_250_C": 20.2, "arrhenius_activation_energy_eV_at_250_C": {"r²SCAN+rVV10": 0.93, "rev-vdW-DF2": 0.76, "optB88-vdW": 1.13, "HSE06-D3(BJ)": 0.91, "ωB97M-V": 1.01}, "log10_rate_constant_per_second": {"r²SCAN+rVV10": [9.1, 11.2, 12.7], "rev-vdW-DF2": [11.1, 12.8, "at once"], "optB88-vdW": [6.8, 9.3, 11.1], "HSE06-D3(BJ)": [9.3, 11.4, 12.8], "ωB97M-V": [8.2, 10.5, 12.1], "spread": [4.3, 3.5, null]}}, "log10_share_of_sites_taken_if_it_did_not_react": {"r²SCAN+rVV10": [-4.9, -7.1, -8.6], "rev-vdW-DF2": [-6.9, -8.8, -10.0], "optB88-vdW": [-2.6, -5.3, -7.0], "HSE06-D3(BJ)": [-5.2, -7.3, -8.8], "ωB97M-V": [-4.1, -6.4, -8.0], "spread": [4.3, 3.5, 3.0]}}, "reactions": [{"vibrations": "calculated and estimated", "over_its_transition_state_from_the_bound_molecule": {"log10_prefactor_per_second_at_250_C": 11.1, "log10_rate_constant_per_second": {"r²SCAN+rVV10": [1.8, 3.6, 4.8], "rev-vdW-DF2": [0.7, 2.7, 4.0], "optB88-vdW": [0.9, 2.8, 4.2], "HSE06-D3(BJ)": [0.3, 2.4, 3.8], "ωB97M-V": [1.6, 3.4, 4.7], "spread": [1.5, 1.2, 1.0]}}, "log10_rate_per_site_per_second_if_it_were_the_only_reaction": {"r²SCAN+rVV10": [-3.1, -3.5, -3.8], "rev-vdW-DF2": [-6.2, -6.1, -5.9], "optB88-vdW": [-1.8, -2.4, -2.9], "HSE06-D3(BJ)": [-4.9, -4.9, -5.0], "ωB97M-V": [-2.4, -3.0, -3.3], "spread": [4.4, 3.7, 3.0]}}]}}, "on_the_layer_with_one_molecule_missing": {"the_layer_alone": {"room_above_the_roomiest_site_Å": 3.7, "gap_eV": {"r²SCAN+rVV10": 4.05, "HSE06-D3(BJ)": 5.06}, "band_edges_from_the_vacuum_eV": {"r²SCAN+rVV10": {"highest_filled": -5.9, "lowest_empty": -1.85}, "HSE06-D3(BJ)": {"highest_filled": -6.53, "lowest_empty": -1.47}}, "dipole_e_Å": -0.39}, "binding": {"value": {"quantity": "adsorption energy of the whole precursor, which is negative where it binds", "eV": {"r²SCAN+rVV10": -1.12, "HSE06-D3(BJ)": -1.12, "optB88-vdW": -1.27, "rev-vdW-DF2": -0.94, "ωB97M-V": -1.21}, "agreement": "The slab's 5 methods with dispersion agree on the sign, and span 0.33 eV, or 29% of r²SCAN+rVV10's value."}, "held_by": "bonding of its Hf to an inhibitor's O", "shortest_distances_Å": {"its Hf to an inhibitor's O": 2.38}, "height_of_its_Hf_above_the_undisturbed_layer's_highest_heavy_atom_Å": 2.0, "bader_charge_of_the_bound_molecule_e": 0.01}, "reactions": [{"sort": "exchange of its NMe₂ with the face's N–H"}, {"sort": "an attack at the O that anchors the inhibitor, with a ligand going to the face's Si"}], "not_searched": ["The clean face's reaction Hf(NMe₂)₄ → HfC₈H₂₄N₄*, with new covalent bonds, with further changes of bonds wasn't searched here."], "rates": {"celsius": [150, 250, 350], "gas_pressure_Pa": 10, "log10_collisions_with_a_site_per_second": [4.1, 4.1, 4.0], "the_whole_molecule": {"vibrations": "estimated", "entropy_of_adsorption_J_per_mol_K_at_250_C_and_1_bar": -238, "desorption": {"log10_prefactor_per_second_at_250_C": 20.3, "arrhenius_activation_energy_eV_at_250_C": {"r²SCAN+rVV10": 1.01, "rev-vdW-DF2": 0.83, "optB88-vdW": 1.16, "HSE06-D3(BJ)": 1.01, "ωB97M-V": 1.1}, "log10_rate_constant_per_second": {"r²SCAN+rVV10": [8.2, 10.5, 12.1], "rev-vdW-DF2": [10.3, 12.3, "at once"], "optB88-vdW": [6.5, 9.1, 10.9], "HSE06-D3(BJ)": [8.3, 10.6, 12.1], "ωB97M-V": [7.1, 9.7, 11.4], "spread": [3.8, 3.2, null]}}, "log10_share_of_sites_taken_if_it_did_not_react": {"r²SCAN+rVV10": [-4.0, -6.4, -8.0], "rev-vdW-DF2": [-6.2, -8.2, -9.5], "optB88-vdW": [-2.4, -5.1, -6.9], "HSE06-D3(BJ)": [-4.1, -6.5, -8.1], "ωB97M-V": [-3.0, -5.6, -7.3], "spread": [3.8, 3.1, 2.6]}}}}, "run_times": ["annealing of the layer with the learned potential PET-MAD and D3(BJ), 2 runs (109 to 110 atoms): 319 to 993 s each on 16 vCPUs (AMD EPYC, Intel Xeon).", "search for the precursor's poses on the layer with the learned potential PET-MAD and D3(BJ), 2 runs (146 to 147 atoms): 1,016 to 1,165 s each on 16 vCPUs (AMD EPYC).", "search for the precursor's reaction in the layer with the learned potential PET-MAD and D3(BJ), 4 runs (146 to 147 atoms): 2,554 to 3,902 s each on 16 vCPUs (AMD EPYC).", "r²SCAN+rVV10 relaxation of a molecule in the DFT code, with the learned potential PET-MAD choosing the steps, 3 runs (32 to 37 atoms): 101 to 147 s each on 16 vCPUs (AMD EPYC, Intel Xeon).", "r²SCAN+rVV10 single point of a molecule in the DFT code, with a search for lower electronic states, 3 runs (32 to 37 atoms): 54 to 148 s each on 16 vCPUs (AMD EPYC, Intel Xeon).", "r²SCAN+rVV10 relaxation, with the learned potential PET-MAD choosing the steps, 24 runs (109 to 147 atoms): 22 to 261 s each on 16 vCPUs (AMD EPYC, Intel Xeon).", "anneals by molecular dynamics, and relaxations with a learned potential, and not DFT, 6 runs (146 to 147 atoms): 138 to 203 s each on one shared H100.", "r²SCAN+rVV10 single point, with a search for lower electronic states, 17 runs (109 to 147 atoms): 51 to 258 s each on 16 vCPUs (AMD EPYC, Intel Xeon).", "r²SCAN+rVV10 search for a saddle in the DFT code, with the learned potential PET-MAD choosing the steps, 7 runs (146 to 147 atoms): 88 to 303 s each on 16 vCPUs (AMD EPYC, Intel Xeon).", "r²SCAN+rVV10 relaxation of a molecule in the DFT code, with the learned potential PET-MAD choosing the steps (10 atoms): 20 s on 8 vCPUs (AMD EPYC).", "r²SCAN+rVV10 single point of a molecule in the DFT code, with a search for lower electronic states (10 atoms): 21 s on 8 vCPUs (AMD EPYC).", "rev-vdW-DF2 single point, with a search for lower electronic states, 3 runs (109 to 115 atoms): 32 to 95 s each on 16 vCPUs (AMD EPYC, Intel Xeon).", "optB88-vdW single point, with a search for lower electronic states, 3 runs (109 to 115 atoms): 31 to 95 s each on 16 vCPUs (AMD EPYC, Intel Xeon).", "HSE06-D3(BJ) single point, with a search for lower electronic states, 3 runs (109 to 115 atoms): 107 to 458 s each on 16 vCPUs (AMD EPYC, Intel Xeon).", "ωB97M-V single point, with a search for lower electronic states, 3 runs (109 to 115 atoms): 387 to 782 s each on 16 vCPUs (AMD EPYC, Intel Xeon).", "rev-vdW-DF2 single point of a molecule in the DFT code, with a search for lower electronic states, 3 runs (32 to 37 atoms): 31 to 149 s each on 16 vCPUs (AMD EPYC, Intel Xeon).", "optB88-vdW single point of a molecule in the DFT code, with a search for lower electronic states, 3 runs (32 to 37 atoms): 23 to 88 s each on 16 vCPUs (AMD EPYC, Intel Xeon).", "HSE06-D3(BJ) single point of a molecule in the DFT code, with a search for lower electronic states (37 atoms): 22 s on one H200.", "ωB97M-V single point of a molecule in the DFT code, with a search for lower electronic states (37 atoms): 55 s on one H200.", "rev-vdW-DF2 single point of a molecule in the DFT code, with a search for lower electronic states (10 atoms): 14 s on 8 vCPUs (AMD EPYC).", "optB88-vdW single point of a molecule in the DFT code, with a search for lower electronic states (10 atoms): 15 s on 8 vCPUs (AMD EPYC).", "HSE06-D3(BJ) single point of a molecule in the DFT code, with a search for lower electronic states (10 atoms): 18 s on 8 vCPUs (AMD EPYC).", "ωB97M-V single point of a molecule in the DFT code, with a search for lower electronic states (10 atoms): 42 s on 8 vCPUs (AMD EPYC).", "HSE06-D3(BJ) single point of a molecule in the DFT code, with a search for lower electronic states, 2 runs (32 atoms): 59 to 106 s each on 16 vCPUs (AMD EPYC, Intel Xeon).", "ωB97M-V single point of a molecule in the DFT code, with a search for lower electronic states, 2 runs (32 atoms): 507 to 567 s each on 16 vCPUs (Intel Xeon).", "rev-vdW-DF2 single points on 7 structures in the DFT code, with a search for lower electronic states, 2 runs (146 to 147 atoms): 382 to 609 s each on 16 vCPUs (AMD EPYC, Intel Xeon).", "optB88-vdW single points on 7 structures in the DFT code, with a search for lower electronic states, 2 runs (146 to 147 atoms): 822 to 842 s each on 16 vCPUs (Intel Xeon).", "HSE06-D3(BJ) single points on 7 structures in the DFT code, with a search for lower electronic states, 2 runs (146 to 147 atoms): 911 to 2,000 s each on 16 vCPUs (AMD EPYC, Intel Xeon).", "ωB97M-V single points on 7 structures in the DFT code, with a search for lower electronic states, 2 runs (146 to 147 atoms): 14,391 to 14,797 s each on 16 vCPUs (Intel Xeon).", "r²SCAN+rVV10 force constants by finite differences in the DFT code, 15 runs (37 to 147 atoms): 176 to 2,088 s each on 16 vCPUs (AMD EPYC, Intel Xeon)."]}